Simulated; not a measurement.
{"series": "Core levels after a step on several surfaces: first WF₆ dissociates at its bond to F; and in this step the fragment gives F to the face", "what_changes": "the surface", "about": "These values are gathered from the members' own records, and the series may have further members that aren't given here. A pair of members is compared in the methods that have both. The methods disagree on it if two put it in opposite orders, each by more than any stated margin, and it's otherwise too close to tell if one is within that margin. Signs are counted likewise. A percentage is null where the mean size is within the margin. Agreement between methods doesn't show that they're right.", "quantities": [{"quantity": "W 4f7/2 binding energy from the Fermi level, in eV", "methods_and_checks": ["Plane-wave PAW DFT in VASP 6.6.1, as the difference of total energies with and without a core hole, corrected on a surface for the hole's periodic images. Each functional takes the same structure, which r²SCAN+rVV10 in our DFT code relaxed, mostly from a learned potential's proposal. Each element's binding energies are tied to one measured line, so the functionals' agreement on their size shows little, and it's their changes between members that test them. The runs have a frozen core, and on our test molecules r²SCAN's 2p shifts of Al, Si, P and S were on average 6 to 7% larger than all-electron PySCF's, by up to 0.6 eV, and some metals' were off by as large a share or more. A small shift whose initial- and final-state parts nearly cancel can be off by a larger one. A member with unlike atoms of an element gives the sort that its note names. Unless the quantity names an element, that atom can be of another element from one member to the next, as the one that binds comes first. Outside metals each face has its own zero, its vacuum level, so a change of binding energy between faces includes that of their potentials, and spectra wouldn't show it as it stands. Members can differ in their site and coverage, and their own records have the known errors."], "members": [{"member": "bare Al(111)", "note": "4f7/2 of W in F4W, bonded to 4 F, and to Al of the surface; its own record has a doubt; its sort is unchecked against measurements", "r²SCAN": 31.94, "RPBE": 32.04, "PBEsol": 32.07}, {"member": "bare Co(0001)", "note": "4f7/2 of W in F4W, bonded to 4 F, and to Co of the surface; its sort is unchecked against measurements", "r²SCAN": 33.5, "RPBE": 33.53, "PBEsol": 33.55}, {"member": "bare Ir(111)", "note": "4f7/2 of W in F4W, bonded to 4 F, and to Ir of the surface; its sort is unchecked against measurements", "r²SCAN": 34.25, "RPBE": 34.04, "PBEsol": 33.99}, {"member": "bare Mo(110)", "note": "4f7/2 of W in F4W, bonded to 4 F, and to Mo of the surface; its sort is unchecked against measurements", "r²SCAN": 32.94, "RPBE": 32.85, "PBEsol": 32.83}, {"member": "bare Rh(111)", "note": "4f7/2 of W in F4W, bonded to 4 F, and to Rh of the surface; its sort is unchecked against measurements", "r²SCAN": 34.17, "RPBE": 33.97, "PBEsol": 33.92}, {"member": "bare Ru(0001)", "note": "4f7/2 of W in F4W, bonded to 4 F, and to Ru of the surface; its sort is unchecked against measurements", "r²SCAN": 33.71, "RPBE": 33.54, "PBEsol": 33.51}, {"member": "bare TiN(100)", "note": "4f7/2 of W in F4W, bonded to 4 F, and to N and 2 Ti of the surface; its sort is unchecked against measurements", "r²SCAN": 32.19, "RPBE": 32.23, "PBEsol": 32.26}, {"member": "bare W(110)", "note": "4f7/2 of W in F4W, bonded to 4 F, and to W of the surface; its sort is unchecked against measurements", "r²SCAN": 32.91, "RPBE": 32.82, "PBEsol": 32.8}], "agreement": {"margin": 0.1, "all methods": {"on_each_member's_sign": {"agree": 8, "disagree": 0}, "on_each_pair's_order": {"agree": 25, "disagree": 0, "too_close_to_tell": 3}}, "RPBE against r²SCAN": {"on_each_member's_sign": {"agree": 8, "disagree": 0}, "on_each_pair's_order": {"agree": 25, "disagree": 0, "too_close_to_tell": 3}, "mean_difference": -0.0737, "mean_absolute_difference_as_percent_of_the_mean_size": 0.4, "mean_absolute_difference_in_changes_between_members_as_percent_of_their_mean_size": 13.7}, "PBEsol against r²SCAN": {"on_each_member's_sign": {"agree": 8, "disagree": 0}, "on_each_pair's_order": {"agree": 25, "disagree": 0, "too_close_to_tell": 3}, "mean_difference": -0.085, "mean_absolute_difference_as_percent_of_the_mean_size": 0.4, "mean_absolute_difference_in_changes_between_members_as_percent_of_their_mean_size": 17.5}}}, {"quantity": "F 1s binding energy from the Fermi level, in eV", "methods_and_checks": ["Plane-wave PAW DFT in VASP 6.6.1, as the difference of total energies with and without a core hole, corrected on a surface for the hole's periodic images. Each functional takes the same structure, which r²SCAN+rVV10 in our DFT code relaxed, mostly from a learned potential's proposal. Each element's binding energies are tied to one measured line, so the functionals' agreement on their size shows little, and it's their changes between members that test them. The runs have a frozen core, and on our test molecules r²SCAN's 2p shifts of Al, Si, P and S were on average 6 to 7% larger than all-electron PySCF's, by up to 0.6 eV, and some metals' were off by as large a share or more. A small shift whose initial- and final-state parts nearly cancel can be off by a larger one. A member with unlike atoms of an element gives the sort that its note names. Unless the quantity names an element, that atom can be of another element from one member to the next, as the one that binds comes first. Outside metals each face has its own zero, its vacuum level, so a change of binding energy between faces includes that of their potentials, and spectra wouldn't show it as it stands. Members can differ in their site and coverage, and their own records have the known errors."], "members": [{"member": "bare Al(111)", "note": "1s of F, bonded to 2 Al of the surface; its own record has a doubt; its sort is unchecked against measurements", "r²SCAN": 685.94, "RPBE": 685.82, "PBEsol": 685.94}, {"member": "bare Co(0001)", "note": "1s of F, bonded to 3 Co of the surface; its sort is unchecked against measurements", "r²SCAN": 683.75, "RPBE": 683.69, "PBEsol": 683.81}, {"member": "bare Ir(111)", "note": "1s of F, bonded to Ir of the surface; its sort is unchecked against measurements", "r²SCAN": 681.68, "RPBE": 681.82, "PBEsol": 681.91}, {"member": "bare Mo(110)", "note": "1s of F, bonded to 3 Mo of the surface; its sort is unchecked against measurements", "r²SCAN": 684.65, "RPBE": 684.6, "PBEsol": 684.73}, {"member": "bare Rh(111)", "note": "1s of F, bonded to 3 Rh of the surface; its sort is unchecked against measurements", "r²SCAN": 682.65, "RPBE": 682.7, "PBEsol": 682.81}, {"member": "bare Ru(0001)", "note": "1s of F, bonded to 3 Ru of the surface; its sort is unchecked against measurements", "r²SCAN": 683.12, "RPBE": 683.16, "PBEsol": 683.29}, {"member": "bare TiN(100)", "note": "1s of F in F4W, bonded to W, and to Ti of the surface; its sort is unchecked against measurements", "r²SCAN": 685.16, "RPBE": 685.08, "PBEsol": 685.17}, {"member": "bare W(110)", "note": "1s of F, bonded to 2 W of the surface; its sort is unchecked against measurements", "r²SCAN": 684.48, "RPBE": 684.47, "PBEsol": 684.58}], "agreement": {"margin": 0.1, "all methods": {"on_each_member's_sign": {"agree": 8, "disagree": 0}, "on_each_pair's_order": {"agree": 28, "disagree": 0}}, "RPBE against r²SCAN": {"on_each_member's_sign": {"agree": 8, "disagree": 0}, "on_each_pair's_order": {"agree": 28, "disagree": 0}, "mean_difference": -0.0112, "mean_absolute_difference_as_percent_of_the_mean_size": 0.0, "mean_absolute_difference_in_changes_between_members_as_percent_of_their_mean_size": 5.9}, "PBEsol against r²SCAN": {"on_each_member's_sign": {"agree": 8, "disagree": 0}, "on_each_pair's_order": {"agree": 28, "disagree": 0}, "mean_difference": 0.101, "mean_absolute_difference_as_percent_of_the_mean_size": 0.0, "mean_absolute_difference_in_changes_between_members_as_percent_of_their_mean_size": 5.7}}}, {"quantity": "shift from the substrate's own line, of a surface atom that the species has changed, in eV", "methods_and_checks": ["Plane-wave PAW DFT in VASP 6.6.1, as the difference of total energies with and without a core hole, corrected on a surface for the hole's periodic images. Each functional takes the same structure, which r²SCAN+rVV10 in our DFT code relaxed, mostly from a learned potential's proposal. Each element's binding energies are tied to one measured line, so the functionals' agreement on their size shows little, and it's their changes between members that test them. The runs have a frozen core, and on our test molecules r²SCAN's 2p shifts of Al, Si, P and S were on average 6 to 7% larger than all-electron PySCF's, by up to 0.6 eV, and some metals' were off by as large a share or more. A small shift whose initial- and final-state parts nearly cancel can be off by a larger one. A member with unlike atoms of an element gives the sort that its note names. Unless the quantity names an element, that atom can be of another element from one member to the next, as the one that binds comes first. Outside metals each face has its own zero, its vacuum level, so a change of binding energy between faces includes that of their potentials, and spectra wouldn't show it as it stands. Members can differ in their site and coverage, and their own records have the known errors."], "members": [{"member": "bare Al(111)", "note": "2p3/2 of surface Al bonded to 3 Al, and to 3 F of the species; its own record has a doubt; its sort is unchecked against measurements", "r²SCAN": 1.97, "RPBE": 1.95, "PBEsol": 1.86}, {"member": "bare Co(0001)", "note": "2p3/2 of surface Co bonded to 9 Co, and to F of the species; its own record has a doubt; its sort is unchecked against measurements", "r²SCAN": -0.1, "RPBE": -0.2, "PBEsol": -0.21}, {"member": "bare Ge(100), with buckled dimers (p(2×2))", "note": "3d5/2 of surface Ge bonded to 3 Ge, and to F of the species; its own record has a doubt; its sort is unchecked against measurements. Its energy was slow to settle, probably as electrons drifted into a level that the hole pulls down, so every functional's value may include some or all of that transfer.", "HSE06": 0.41, "PBEsol": 0.35}, {"member": "bare Ir(111)", "note": "4f7/2 of surface Ir bonded to 9 Ir, and to F of the species; its sort is unchecked against measurements", "r²SCAN": 0.11, "RPBE": 0.11, "PBEsol": 0.13}, {"member": "bare Mo(110)", "note": "3d5/2 of surface Mo bonded to 10 Mo, and to F of the species; its sort is unchecked against measurements", "r²SCAN": -0.03, "RPBE": -0.05, "PBEsol": -0.04}, {"member": "bare Rh(111)", "note": "3d5/2 of surface Rh bonded to 9 Rh, and to F of the species; its sort is unchecked against measurements", "r²SCAN": -0.35, "RPBE": -0.37, "PBEsol": -0.35}, {"member": "bare Ru(0001)", "note": "3d5/2 of surface Ru bonded to 9 Ru, and to F of the species; its sort is unchecked against measurements", "r²SCAN": -0.25, "RPBE": -0.25, "PBEsol": -0.22}, {"member": "bare W(110)", "note": "4f7/2 of surface W bonded to 10 W, and to F of the species; its sort is unchecked against measurements", "r²SCAN": 0.06, "RPBE": 0.05, "PBEsol": 0.06}, {"member": "bare monoclinic HfO₂(-111)", "note": "4f7/2 of surface Hf bonded to 6 O, and to F of the species; its own record has a doubt; its sort is unchecked against measurements", "r²SCAN": 0.23, "HSE06": 0.25, "PBEsol": 0.22}, {"member": "bare monoclinic ZrO₂(-111)", "note": "1s of surface O bonded to W of the species; its own record has a doubt; its sort is unchecked against measurements", "r²SCAN": 1.47, "HSE06": 1.59, "PBEsol": 1.3}, {"member": "bare wurtzite ZnO(10-10)", "note": "2p3/2 of surface Zn bonded to 2 O, and to 2 F of the species; its own record has a doubt; its sort is unchecked against measurements", "r²SCAN": 0.88, "HSE06": 0.94, "PBEsol": 0.8}, {"member": "bare α-Al₂O₃(0001)", "note": "1s of surface O bonded to Al, and to W of the species; its own record has a doubt; its sort is unchecked against measurements. Its energy was slow to settle, probably as electrons drifted into a level that the hole pulls down, so every functional's value may include some or all of that transfer.", "r²SCAN": 2.1, "HSE06": 2.33, "PBEsol": 2.0}]}, {"quantity": "W 4f7/2 binding energy from the clean face's vacuum level, in eV", "methods_and_checks": ["Plane-wave PAW DFT in VASP 6.6.1, as the difference of total energies with and without a core hole, corrected on a surface for the hole's periodic images. Each functional takes the same structure, which r²SCAN+rVV10 in our DFT code relaxed, mostly from a learned potential's proposal. Each element's binding energies are tied to one measured line, so the functionals' agreement on their size shows little, and it's their changes between members that test them. The runs have a frozen core, and on our test molecules r²SCAN's 2p shifts of Al, Si, P and S were on average 6 to 7% larger than all-electron PySCF's, by up to 0.6 eV, and some metals' were off by as large a share or more. A small shift whose initial- and final-state parts nearly cancel can be off by a larger one. A member with unlike atoms of an element gives the sort that its note names. Unless the quantity names an element, that atom can be of another element from one member to the next, as the one that binds comes first. Outside metals each face has its own zero, its vacuum level, so a change of binding energy between faces includes that of their potentials, and spectra wouldn't show it as it stands. Members can differ in their site and coverage, and their own records have the known errors."], "members": [{"member": "bare Ge(100), with buckled dimers (p(2×2))", "note": "4f7/2 of W in F4W, bonded to 4 F, and to 3 Ge of the surface; its own record has a doubt; its sort is unchecked against measurements. Its energy was slow to settle, probably as electrons drifted into a level that the hole pulls down, so every functional's value may include some or all of that transfer. Its values, but for PBEsol's, are from a second start, which stops sooner, with less transfer of electrons, and where a transfer is real the first may be the better.", "HSE06": 39.04, "PBEsol": 38.5}, {"member": "bare monoclinic HfO₂(-111)", "note": "4f7/2 of W in F4W, bonded to 4 F, and to 2 O of the surface; its own record has a doubt; its sort is unchecked against measurements. Its energy was slow to settle, probably as electrons drifted into a level that the hole pulls down, so every functional's value may include some or all of that transfer.", "r²SCAN": 41.68, "HSE06": 42.14, "PBEsol": 41.18}, {"member": "bare monoclinic ZrO₂(-111)", "note": "4f7/2 of W in F4W, bonded to 4 F, and to 2 O of the surface; its own record has a doubt; its sort is unchecked against measurements. Its energy was slow to settle, probably as electrons drifted into a level that the hole pulls down, so every functional's value may include some or all of that transfer.", "r²SCAN": 41.57, "HSE06": 42.02, "PBEsol": 41.06}, {"member": "bare wurtzite ZnO(10-10)", "note": "4f7/2 of W in F4W, bonded to 4 F, and to 2 O of the surface; its own record has a doubt; its sort is unchecked against measurements. Its energy was slow to settle, probably as electrons drifted into a level that the hole pulls down, so every functional's value may include some or all of that transfer.", "r²SCAN": 41.45, "HSE06": 42.18, "PBEsol": 40.95}, {"member": "bare α-Al₂O₃(0001)", "note": "4f7/2 of W in F4W, bonded to 4 F, and to 3 O of the surface; its own record has a doubt; its sort is unchecked against measurements. Its energy was slow to settle, probably as electrons drifted into a level that the hole pulls down, so every functional's value may include some or all of that transfer.", "r²SCAN": 42.03, "HSE06": 42.63, "PBEsol": 41.55}]}, {"quantity": "F 1s binding energy from the clean face's vacuum level, in eV", "methods_and_checks": ["Plane-wave PAW DFT in VASP 6.6.1, as the difference of total energies with and without a core hole, corrected on a surface for the hole's periodic images. Each functional takes the same structure, which r²SCAN+rVV10 in our DFT code relaxed, mostly from a learned potential's proposal. Each element's binding energies are tied to one measured line, so the functionals' agreement on their size shows little, and it's their changes between members that test them. The runs have a frozen core, and on our test molecules r²SCAN's 2p shifts of Al, Si, P and S were on average 6 to 7% larger than all-electron PySCF's, by up to 0.6 eV, and some metals' were off by as large a share or more. A small shift whose initial- and final-state parts nearly cancel can be off by a larger one. A member with unlike atoms of an element gives the sort that its note names. Unless the quantity names an element, that atom can be of another element from one member to the next, as the one that binds comes first. Outside metals each face has its own zero, its vacuum level, so a change of binding energy between faces includes that of their potentials, and spectra wouldn't show it as it stands. Members can differ in their site and coverage, and their own records have the known errors."], "members": [{"member": "bare Ge(100), with buckled dimers (p(2×2))", "note": "1s of F, bonded to Ge of the surface; its own record has a doubt; its sort is unchecked against measurements. Its energy was slow to settle, probably as electrons drifted into a level that the hole pulls down, so every functional's value may include some or all of that transfer.", "r²SCAN": 688.52, "HSE06": 688.4, "PBEsol": 688.55}, {"member": "bare monoclinic HfO₂(-111)", "note": "1s of F, bonded to 2 Hf of the surface; the mean of 1 at 689.28 and 1 at 690.45 in r²SCAN; its own record has a doubt; its sort is unchecked against measurements", "r²SCAN": 689.86, "HSE06": 689.78, "PBEsol": 689.87}, {"member": "bare monoclinic ZrO₂(-111)", "note": "1s of F, bonded to 2 Zr of the surface; its own record has a doubt; its sort is unchecked against measurements", "r²SCAN": 690.06, "HSE06": 690.04, "PBEsol": 690.04}, {"member": "bare wurtzite ZnO(10-10)", "note": "1s of F, bonded to 3 Zn of the surface; its own record has a doubt; its sort is unchecked against measurements", "r²SCAN": 690.22, "HSE06": 690.12, "PBEsol": 690.13}, {"member": "bare α-Al₂O₃(0001)", "note": "1s of F in F4W, bonded to W, and to Al of the surface; its own record has a doubt; its sort is unchecked against measurements", "r²SCAN": 691.75, "HSE06": 691.73, "PBEsol": 691.67}], "agreement": {"margin": 0.1, "all methods": {"on_each_member's_sign": {"agree": 5, "disagree": 0}, "on_each_pair's_order": {"agree": 9, "disagree": 0, "too_close_to_tell": 1}}, "HSE06 against r²SCAN": {"on_each_member's_sign": {"agree": 5, "disagree": 0}, "on_each_pair's_order": {"agree": 9, "disagree": 0, "too_close_to_tell": 1}, "mean_difference": -0.068, "mean_absolute_difference_as_percent_of_the_mean_size": 0.0, "mean_absolute_difference_in_changes_between_members_as_percent_of_their_mean_size": 4.1}, "PBEsol against r²SCAN": {"on_each_member's_sign": {"agree": 5, "disagree": 0}, "on_each_pair's_order": {"agree": 9, "disagree": 0, "too_close_to_tell": 1}, "mean_difference": -0.03, "mean_absolute_difference_as_percent_of_the_mean_size": 0.0, "mean_absolute_difference_in_changes_between_members_as_percent_of_their_mean_size": 4.8}}}]}